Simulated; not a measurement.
{"formula": "KLiCeSe3", "space_group": "P2_1/m", "property": "band gap", "method": {"name": "HSE06, without phonons or spin–orbit coupling, but for the values that name the coupling", "program": "dft", "known_error": "In our three tests on gaps that end in an empty f level, HSE06 without spin–orbit coupling lay 0 to 1.1 eV above the measured optical gap."}, "notes": ["HSE06's band edges were sought on its k-mesh, at points where the ground state's bands lie at or near their edges, and where its own levels pointed to a narrower gap. So a place that symmetry doesn't fix is usually taken from those bands, and is only rough.", "Coordinates of k are in the reciprocal axes of the conventional cell.", "The remaining notes are on the crystal's structure and ground state.", "r²SCAN leaves the 4f electron of trivalent Ce at the Fermi level, which can make an insulator a metal. A partly filled 4f shell has several states in r²SCAN, and a calculation can end in one that is up to 0.1 eV per atom above the lowest."], "caution": "The crystal's structure or ground state is in some doubt; see the notes after the results.", "values": {"band_gap_eV": 1.83, "gap_type": "indirect", "valence_top_at": "near k = (0.39, 0.08, 0.24)", "conduction_bottom_at": "zone-boundary point k = (0, 0.5, 0.5)", "least_direct_gap_eV": 1.99, "least_direct_gap_at": "near k = (0.39, 0.08, 0.24)", "band_gap_with_spin_orbit_eV": 1.73}, "structure": {"cell": {"a": 8.87, "b": 4.274, "c": 9.301, "beta": 104.44}, "sites": [["K", "2e", 0.2014, 0.25, 0.2497], ["Li", "2e", 0.0807, 0.25, 0.5913], ["Ce", "2e", 0.68, 0.25, 0.159], ["Se", "2e", 0.1184, 0.25, 0.8707], ["Se", "2e", 0.5412, 0.25, 0.8402], ["Se", "2e", 0.7912, 0.25, 0.4642]], "relaxed_in": "r²SCAN+rVV10", "starting_structure": "a calculated one from the Alexandria database"}, "ground_state": {"method": "r²SCAN+rVV10", "program": "dft", "energy_above_hull_meV_per_atom": 47, "band_gap_eV": 1.04, "magnetic_order": "none"}, "notes_on_the_results": {"notes": ["The gap with spin–orbit coupling is HSE06's, less the 0.10 eV that the coupling takes from the gap in r²SCAN on this structure.", "The remaining notes are on the crystal's structure and ground state.", "Its Ce comes out tetravalent, with no moment, which is doubtful in a compound without N, O, F or Cl: in our tests Ce was trivalent in all 30 such compounds that had a gap and a measured structure, though most of their formulas ask for that. So the real crystal, if it exists, may have moments on Ce, and then a narrower gap or none, whatever the method's usual error."]}, "run_times": {"this_property": ["HSE06 single point with band energies (12 atoms, 48 k-points, bands at 6 k-points): 5.8 min on 16 vCPUs (Intel Xeon).", "r²SCAN single point, 2 runs (12 atoms): 11 s (30 k-points) and 25 s (120 k-points) on 4 vCPUs (Intel Xeon).", "r²SCAN single point with band energies (12 atoms, 30 k-points, bands at 85 k-points): 9 s on 16 vCPUs (AMD EPYC).", "r²SCAN single point with band energies, 2 runs (12 atoms, 30 k-points): 10 s (bands at 15 k-points) and 18 s (bands at 41 k-points) on 4 vCPUs (Intel Xeon).", "r²SCAN+SOC single point with band energies (12 atoms, 30 k-points, with a search for the band edges over many further k-points): 12 s on 16 vCPUs (AMD EPYC).", "Together these used 1.7 vCPU-hours.", "Of these, the runs added for a study of the band edges with spin–orbit coupling (methods run: r²SCAN, r²SCAN+SOC) used 9.9 vCPU-minutes.", "A calculation may also rest on runs that weren't added for it."]}}